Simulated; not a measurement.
{"formula": "Hf2ZrGa4", "space_group": "I4/mmm", "property": "relaxed structure and formation energy", "method": {"name": "r²SCAN", "program": "dft", "known_error": "On alloys and other crystals with few anions or none in our tests, it missed measured formation enthalpies by 0.05 eV per atom and volumes by 1.5% on average. Its competing phases and elements may have used any of our builds. Put on one zero, their energies agreed within 0.13 meV per atom in nine of ten, but about one magnetic run in fifty ended in another state."}, "notes": ["A learned potential took the relaxation's first steps, and DFT finished it. No distortion of lower symmetry was looked for, except any that an order of spins or orbitals brings, so the crystal may be unstable against one.", "The values with spin–orbit coupling rest on a further run, with no atom moved. All the others leave it out.", "The hull is built from a list of measured and predicted phases of these elements, in the same method. Most of those were relaxed by a learned potential and then loosely by DFT, which in a few left the potential's cell as it was.", "In our tests the cohesive energies of 22 transition metals missed by 0.4 eV per atom on average, and a compound carries its elements' errors in proportion.", "The states at the Fermi level are averaged over about 0.1 eV.", "The formation energy is relative to hcp Hf, ω-Zr (lower in r²SCAN than its usual form) and α-Ga.", "Our list of phases has no other structure of this formula, so none was compared."], "structure": {"cell": {"a": 6.63, "c": 5.834}, "sites": [["Hf", "4d", 0, 0.5, 0.25], ["Zr", "2a", 0, 0, 0], ["Ga", "8h", 0.3065, 0.3065, 0]], "relaxed_in": "r²SCAN", "before_relaxation": {"source": "a calculated one from the Alexandria database", "space_group": "I4/mmm", "cell": {"a": 6.676, "c": 5.872}, "sites": [["Hf", "4d", 0, 0.5, 0.25], ["Zr", "2a", 0, 0, 0], ["Ga", "8h", 0.3055, 0.3055, 0]]}}, "values": {"formation_energy_eV_per_atom": -0.513, "energy_above_hull_meV_per_atom": 108, "cohesive_energy_eV_per_atom": 4.77, "band_gap_eV": 0.0, "states_at_fermi_level_per_eV_per_atom": 0.49, "unenhanced_sommerfeld_coefficient_mJ_per_K2_per_mol_of_atoms": 1.15, "density_g_per_cm3": 9.42, "volume_Å3_per_atom": 18.32, "magnetic_order": "none", "formation_energy_with_spin_orbit_eV_per_atom": -0.513, "band_gap_with_spin_orbit_eV": 0.0, "states_at_fermi_level_with_spin_orbit_per_eV_per_atom": 0.49, "dimensions_of_bonding": 3, "is_polar": false, "nearest_neighbours_Å": {"Ga–Ga": 2.57, "Hf–Ga": 2.81, "Zr–Ga": 2.87}, "neighbours": {"Hf": "8 Ga at 2.81 Å, 2 Hf at 2.92 Å and 4 Zr at 3.62 Å", "Zr": "12 Ga (4 at 2.87 and 8 at 3.43 Å) and 8 Hf at 3.62 Å", "Ga": "4 Ga (2 at 2.57 and 2 at 3.10 Å), 4 Hf at 2.81 Å and 3 Zr (1 at 2.87 and 2 at 3.43 Å)"}, "lowest_mixture_of_other_formulas": [{"formula": "HfGa", "space_group": "I4_1/amd", "share_of_atoms": 0.571, "formation_energy_eV_per_atom": -0.604, "structure_is_by_analogy": true}, {"formula": "ZrGa2", "space_group": "Imma", "share_of_atoms": 0.429, "formation_energy_eV_per_atom": -0.642, "structure_is_from": "our own calculations"}], "energy_above_that_mixture_meV_per_atom": 108}, "notes_on_the_results": {"notes": ["The HfGa in the mixture lies 29 meV per atom below a measured form, which is in space group Pbcm (COD 1522450).", "The ZrGa₂ in the mixture lies 26 meV per atom below a measured form, which is in space group Cmmm (COD 1522709).", "The relaxed crystal is itself among the listed phases, one built by analogy with a form of ZrTi₂Ga₄.", "No lower state came from starting with parallel or opposed spins."]}, "run_times": {"relaxation_and_ground_state": ["The learned potential PET-MAD, first guess at the structure, which DFT may not use (7 atoms): 11 s on 4 vCPUs (AMD EPYC).", "r²SCAN single point, 10 runs: from 8 s (7 atoms, 256 k-points, light settings) to 46 s (14 atoms, 128 k-points, spin-polarised, light settings) on 4 vCPUs (Intel Xeon), summing to 4.1 min.", "r²SCAN single point (14 atoms, 128 k-points, spin-polarised, light settings): 30 s on 16 vCPUs (Intel Xeon).", "r²SCAN relaxation (7 atoms, 7×7×7 k-mesh, 5 steps): 11 s on 4 vCPUs (AMD EPYC).", "r²SCAN single point with band energies (7 atoms, 7×7×7 k-mesh, bands at 163 k-points): 30 s on 4 vCPUs (Intel Xeon).", "r²SCAN single point with density of states (7 atoms, 192 k-points, 1,536-point k-mesh for the density of states): 23 s on 4 vCPUs (Intel Xeon).", "r²SCAN+SOC single point with density of states (7 atoms, 192 k-points, 1,536-point k-mesh for the density of states): 13 s on 16 vCPUs (AMD EPYC).", "Together these used 33 vCPU-minutes."]}}